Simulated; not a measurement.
{"formula": "K4MgU3O12", "space_group": "Im-3m", "property": "effective masses", "method": {"name": "r²SCAN without spin–orbit coupling or phonons, as the bare bands' conductivity masses, averaged over each edge's carriers at 300 K", "program": "The DFT code and BoltzTraP2 26.3.1"}, "notes": ["The distance to the next band is the least at one k-point, among the states within 0.1 eV of the edge.", "A density-of-states mass gives the effective density of states at 300 K, and can lie under the conductivity mass where a band isn't parabolic.", "The calculated cell is nearly 4 copies of a smaller one. That folds the bands, so the next band can be the same one, brought from another wavevector.", "In reality an actinide's 5f bands are much changed by spin–orbit coupling and by correlation, which are left out, so the figures for any edge that is made of them are only a rough guide.", "The remaining notes are on the crystal's structure and ground state.", "Where empty 5f levels set the gap, that in r²SCAN can be far narrower than a hybrid functional's, and we haven't tested it against measurement.", "With spin–orbit coupling a gap in r²SCAN is usually too narrow, so it needn't be nearer the real one than the gap without."], "caution": "Some of these results are doubtful; see the notes after them.", "values": {"electron_mass_mₑ": 45, "electron_density_of_states_mass_mₑ": 17, "effective_density_of_conduction_states_at_300_K_per_cm3": 1.7e+21, "distance_to_the_next_conduction_band_eV": 0.0, "hole_mass_mₑ": 16, "hole_density_of_states_mass_mₑ": 34, "effective_density_of_valence_states_at_300_K_per_cm3": 5e+21, "distance_to_the_next_valence_band_eV": 0.0}, "structure": {"cell": {"a": 8.468}, "sites": [["K", "8c", 0.25, 0.25, 0.25], ["Mg", "2a", 0, 0, 0], ["U", "6b", 0, 0.5, 0.5], ["O", "12d", 0.25, 0, 0.5], ["O", "12e", 0.2657, 0, 0]], "relaxed_in": "r²SCAN", "starting_structure": "a calculated one from the Alexandria database"}, "ground_state": {"method": "r²SCAN", "program": "dft", "energy_above_hull_meV_per_atom": 16, "magnetic_order": "none"}, "notes_on_the_results": {"notes": ["Two bands meet at the valence top, to within 5 meV."], "on_the_method": {"known_error": "We have no test on bands as narrow as its electrons' and holes', whose masses depend strongly on the functional, and whose real carriers often hop as small polarons."}}, "run_times": {"this_property": ["r²SCAN single point with band energies, 2 runs (20 atoms, 3×3×3 k-mesh): 6 s (bands at 16 k-points) and 6 s (bands at 1 k-point) on 4 vCPUs (AMD EPYC).", "r²SCAN single point with band energies, 4 runs (20 atoms, 3×3×3 k-mesh): from 8 s (bands at 96 k-points) to 24 s (bands at 320 k-points) on 16 vCPUs, summing to 70 s.", "BoltzTraP2, band interpolation and Boltzmann transport (20 atoms, 15 bands, 316 irreducible k-points): 10 s on 4 vCPUs (AMD EPYC).", "Together these used 20 vCPU-minutes."]}}